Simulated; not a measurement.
{"formula": "Lu", "space_group": "P6_3/mmc", "property": "sound speeds, the Debye temperature, and rough estimates of the thermal conductivity", "method": {"name": "Christoffel's equation for sound, starting from the crystal as relaxed in vdW-DF2", "program": "VASP 6.6.1", "run_in": "vdW-DF2", "by_quantity": ["Debye temperature, longitudinal speed of sound, transverse speed of sound: vdW-DF2, from the elastic constants"], "in_general": "The elastic constants, from strained cells in the ground state's own method, give the speeds and the Debye temperature. Cahill's model gives the conductivity of a glass, and Slack's formula a rough one for the crystal, with no scattering calculated and the anharmonicity guessed from Poisson's ratio. In our test on 51 measured crystals, with r²SCAN's elastic constants, Slack's was typically off by a factor of 2.6, either way. The ground state's own program gives the stresses. Our own scripts fit the elastic constants to them, and apply the published formulas."}, "structure": {"cell": {"a": 3.547, "c": 5.521}, "sites": [["Lu", "2c", "1/3", "2/3", 0.25]], "relaxed_in": "vdW-DF2", "starting_structure": "a measured one from the Crystallography Open Database"}, "values": {"longitudinal_sound_speed_of_a_polycrystal_in_km/s": 2.99, "shear_sound_speed_of_a_polycrystal_in_km/s": 1.76, "Debye_mean_of_the_sound_speeds_in_km/s": 1.95, "highest_sound_speed_in_any_direction_in_km/s": 3.08, "lowest_sound_speed_in_any_direction_in_km/s": 1.72, "acoustic_impedance_of_a_polycrystal_in_MRayl": 28.9, "Debye_temperature_from_the_elastic_constants_in_K": 186, "least_lattice_thermal_conductivity_at_300_K_by_Cahill's_model_in_W/(m_K)": 0.36, "lattice_thermal_conductivity_at_300_K_by_Slack's_formula_in_W/(m_K)": null}, "notes_on_the_results": {"notes": ["Sound, from the elastic constants by VASP's vdW-DF2: in a polycrystal 2.99 km/s lengthwise and 1.76 in shear, from a bulk modulus of 46.5 GPa, a shear modulus of 29.8 GPa and a density of 9.66 g/cm³. Its acoustic impedance is 28.9 MRayl.", "The three waves' speeds in km/s are 3.00, 1.74 and 1.72 along a; 3.08, 1.72 and 1.72 along c. Over all directions they range from 1.72 to 3.08.", "Debye temperature: 186 K, from a mean speed of 1.95 km/s, which is over the single crystal's directions and weights the slowest waves most.", "Cahill's model gives 0.36 W/(m K) at 300 K for the conductivity that its lattice would have as a glass, which is roughly the least that it could have.", "In vdW-DF2 it is a metal, whose electrons carry and scatter heat, so Slack's estimate is left out."]}, "run_times": {"this_calculation": ["The learned potential PET-OMat, finite-difference Hessian to precondition DFT's relaxation, 4 runs (2 atoms): 1 to 15 s each on 4 vCPUs (Intel Xeon), summing to 31 s.", "VASP, vdW-DF2 relaxation in a fixed cell for the elastic constants, 4 runs (2 atoms, 7,935 k-points): from 1.8 min (1 step) to 19 min (2 steps) on 16 vCPUs, summing to 38 min.", "Together these used 10 vCPU-hours."]}}